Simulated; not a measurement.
{"formula": "NiPdRhS4", "space_group": "Imma", "property": "band gap", "method": {"name": "HSE06, without phonons or spin–orbit coupling", "program": "dft", "known_error": "In our tests HSE06 closed several narrow gaps, of up to 0.3 eV, and an optical one of 0.75 eV. A zero can also be false where the real crystal has a lower symmetry."}, "notes": ["The calculation keeps the crystal's symmetry, so it could miss a gap that needs orbitals or charges to order, or atoms to pair."], "structure": {"cell": {"a": 6.865, "b": 6.941, "c": 9.794}, "sites": [["Ni", "4c", 0.25, 0.25, 0.25], ["Pd", "4e", 0, 0.25, 0.6256], ["Rh", "4a", 0, 0, 0], ["S", "8h", 0, 0.0288, 0.2404], ["S", "8i", 0.229, 0.25, 0.0175]], "relaxed_in": "r²SCAN", "starting_structure": "a calculated one from the Alexandria database"}, "values": {"band_gap_eV": 0.0}, "ground_state": {"method": "r²SCAN", "program": "dft", "energy_above_hull_meV_per_atom": 39, "band_gap_eV": 0.0, "magnetic_order": "none"}, "run_times": {"this_property": ["HSE06 single point with band energies (14 atoms, 4×4×4 k-mesh, bands at 3 k-points): 26 s on 16 vCPUs (AMD EPYC).", "HSE06 single point (14 atoms, 4×4×4 k-mesh): 22 s on 16 vCPUs (AMD EPYC).", "Together these used 13 vCPU-minutes."]}}